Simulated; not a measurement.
{"formula": "La8CN3", "space_group": "C2/m", "property": "orbital make-up of the electronic states", "method": {"name": "r²SCAN+rVV10, with Löwdin's projections of the states", "program": "our DFT code", "known_error": "In our tests on 61 crystals, our DFT code and VASP agreed within 0.05 eV on a centre and 1 point on a share nine times in ten, but another choice of orbitals often changes a share by 10 to 60% of itself, and typically moves a centre by 0.1 eV, or by 0.3 for an early metal's d and 0.7 for a metal's p."}, "notes": ["Our DFT code projects the states on free atoms' orbitals, made orthogonal by Löwdin's method, and our own script averages over energy, so counts and shares are approximate.", "A shell's centre is the mean energy of the middle 80% of its filled states, over all its element's atoms, and its marks are the means around their 10% and 90% points. Its count includes its share of the bonds, so a formally empty shell has one too.", "What a shell has below the lowest energy that is counted, as in the 2s bands of N, O and F, is left out, so its count can be short.", "Energies are from the Fermi level, and states are counted down to −12 eV. A shell may have gaps between its marks, so its centre is a mean and needn't be a level. Weight in a distant band can pull a mark far out, and the centre too.", "Densities of states are of both spins, and are converged to about 5%, except beside narrow peaks and in dips. Those at the Fermi level are averaged over about 0.1 eV, so beside a steep edge they take in its tail.", "The rest of the states lies in shells that aren't named, such as most elements' outer s, or in no orbital, as between the atoms. Most metals' empty p shells aren't projected on, so their neighbours' counts and shares take in part of that weight.", "The d shell of La is wide enough to take in part of the neighbours' states, so its weight in the filled states and at the Fermi level can be too high.", "The f shell of La is empty in the free atom, so its count is mixed in from other states, and its weight in the filled states and at the Fermi level depends much on the projection.", "The remaining notes are on the crystal's structure and ground state.", "r²SCAN+rVV10 can give a metal moments that are too large, or that the real one lacks, and can choose the wrong order."], "structure": {"cell": {"a": 12.826, "b": 7.423, "c": 8.193, "beta": 125.87}, "sites": [["La", "4i", 0.248, 0, 0.2137], ["La", "4i", 0.2537, 0, 0.7879], ["La", "8j", 0.003, 0.2523, 0.7855], ["C", "2a", 0, 0, 0], ["N", "2b", 0, 0.5, 0], ["N", "4e", 0.25, 0.25, 0]], "relaxed_in": "r²SCAN+rVV10", "starting_structure": "a calculated one from the Alexandria database"}, "values": {"filled_shells": {"La 5d": {"electrons_per_atom": 1.9, "centre_eV": -1.82, "lower_mark_eV": -3.7, "upper_mark_eV": -0.3}, "La 4f": {"electrons_per_atom": 0.2, "centre_eV": -1.98, "lower_mark_eV": -3.6, "upper_mark_eV": -0.2}, "C 2p": {"electrons_per_atom": 2.9, "centre_eV": -2.13, "lower_mark_eV": -2.7, "upper_mark_eV": -1.6}, "N 2p": {"electrons_per_atom": 3.8, "centre_eV": -3.3, "lower_mark_eV": -3.7, "upper_mark_eV": -2.7}}, "states_at_the_fermi_level_per_eV_per_atom": 0.49, "mean_states_per_eV_per_atom_in_ranges_from_the_fermi_level": {"−1.5 to 0 eV": 0.6, "−0.3 to 0 eV": 0.6, "0 to 0.3 eV": 0.65, "0 to 1.5 eV": 1.01}, "shares_at_the_fermi_level_percent": {"La 5d": 72, "La 4f": 9, "N 2p": 3, "C 2p": 2, "the rest": 14}, "states_at_the_fermi_level_per_eV_per_atom_of_its_element": {"La 5d": 0.53, "La 4f": 0.067, "C 2p": 0.098, "N 2p": 0.066}}, "ground_state": {"method": "r²SCAN+rVV10", "program": "our DFT code", "energy_above_hull_meV_per_atom": 17, "magnetic_order": "ferromagnetic", "kind_of_order_is_decided_in_this_method": false}, "notes_on_the_results": {"notes": ["Within 1.5 eV of the Fermi level the density of states, per eV and atom and averaged over about 0.1 eV, is highest (1.27) at +1.00 eV. Within 1.5 eV of the Fermi level it is lowest (0.076) at the lower end of that range."]}, "run_times": {"this_property": ["Our DFT code, r²SCAN+rVV10 single point with density of states (12 atoms, 7×7×7 k-mesh, 12×12×12 k-mesh for the density of states, spin-polarised): 9.4 min on 16 vCPUs (AMD EPYC)."]}}